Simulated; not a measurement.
{"formula": "NiGeIrO6", "space_group": "P-31c", "property": "infrared spectrum", "method": {"name": "r²SCAN+U (U = 2.4 eV on Ni), from the harmonic vibrations at Γ and the Born charges, with those charges from Berry phases, and with the electronic permittivity in HSE06", "program": "dft", "known_error": "In our tests of r²SCAN on 200 measured infrared and Raman lines of 41 crystals, half of the frequencies were within 1.6% and nine in ten within 7%, soft ones worst, but no intensity was compared with a measurement; none of those tests was on a magnet."}, "notes": ["In our tests HSE06's electronic permittivity was 5% below the measured one in MnO, and 7 to 25% below PBEsol+U's in four oxides.", "By symmetry, the optical modes are 3A1g + 8Eg, seen in Raman spectra alone; 5A2u + 9Eu, seen in infrared spectra alone; and 4A1u + 5A2g, seen in neither.", "Only a few kinds of bond are examined in naming a mode's motion, so it may also stretch others.", "The magnetic order has less symmetry than the atoms, and the modes are averaged over its domains, so any splitting that it causes is left out.", "The lines are at their harmonic, transverse frequencies. Stability away from Γ wasn't calculated. Intensities are areas, averaged over directions and for a mole of the formula as it's written. A relative one has the largest as 100, and is null where symmetry forbids the line. Brackets give the direction of the field that is absorbed. Only the main shares of the kinetic energy are given.", "The values leave out spin–orbit coupling.", "The remaining notes are on the crystal's structure and ground state.", "The magnetic orders were compared without spin–orbit coupling, which is strong on Ir, and can change which is lowest.", "r²SCAN+U can choose the wrong magnetic order, or give one to a crystal that really has none."], "caution": "The crystal's structure or ground state is in some doubt; see the notes after the results.", "structure": {"cell": {"a": 4.97, "c": 8.664}, "sites": [["Ni", "2b", 0, 0, 0], ["Ge", "2c", "1/3", "2/3", 0.25], ["Ir", "2d", "2/3", "1/3", 0.25], ["O", "12i", 0.0059, 0.3547, 0.1323]], "relaxed_in": "r²SCAN+U (U = 2.4 eV on Ni)", "starting_structure": "a calculated one from the Alexandria database"}, "values": {"infrared_active_lines": 14, "strongest_line_cm-1": 529, "its_intensity_km_per_mol": 4671, "total_intensity_km_per_mol": 9232, "highest_polar_longitudinal_frequency_cm-1": 706, "lines": [{"frequency_cm-1": 87, "symmetry": "Eg", "relative_intensity": null, "raman_active": true, "kinetic_energy": "Ir 56%, Ge 23%, O 21%"}, {"frequency_cm-1": 115, "symmetry": "A2g", "relative_intensity": null, "raman_active": false, "kinetic_energy": "Ir 86%"}, {"frequency_cm-1": 136, "symmetry": "A2u (∥ c)", "relative_intensity": 1, "raman_active": false, "kinetic_energy": "Ge 64%, Ir 33%"}, {"frequency_cm-1": 155, "symmetry": "A2g", "relative_intensity": null, "raman_active": false, "kinetic_energy": "Ge 84%"}, {"frequency_cm-1": 179, "symmetry": "Eu (⊥ c)", "relative_intensity": 2, "raman_active": false, "kinetic_energy": "Ni 89%"}, {"frequency_cm-1": 192, "symmetry": "A2u (∥ c)", "relative_intensity": 5, "raman_active": false, "kinetic_energy": "Ni 83%"}, {"frequency_cm-1": 206, "symmetry": "A1u", "relative_intensity": null, "raman_active": false, "kinetic_energy": "Ni 99%"}, {"frequency_cm-1": 212, "symmetry": "Eu (⊥ c)", "relative_intensity": 0, "raman_active": false, "kinetic_energy": "Ni 83%"}, {"frequency_cm-1": 261, "symmetry": "Eu (⊥ c)", "relative_intensity": 8, "raman_active": false, "kinetic_energy": "O 64%, Ge 24%"}, {"frequency_cm-1": 289, "symmetry": "Eg", "relative_intensity": null, "raman_active": true, "kinetic_energy": "Ge 53%, O 30%, Ir 17%"}, {"frequency_cm-1": 304, "symmetry": "A2u (∥ c)", "relative_intensity": 0, "raman_active": false, "kinetic_energy": "O 88%"}, {"frequency_cm-1": 316, "symmetry": "Eu (⊥ c)", "relative_intensity": 18, "raman_active": false, "kinetic_energy": "O 45%, Ge 42%"}, {"frequency_cm-1": 325, "symmetry": "Eg", "relative_intensity": null, "raman_active": true, "kinetic_energy": "O 80%, Ge 17%"}, {"frequency_cm-1": 338, "symmetry": "A2g", "relative_intensity": null, "raman_active": false, "kinetic_energy": "O 95%"}, {"frequency_cm-1": 354, "symmetry": "Eu (⊥ c)", "relative_intensity": 26, "raman_active": false, "kinetic_energy": "O 76%, Ir 19%"}, {"frequency_cm-1": 373, "symmetry": "Eg", "relative_intensity": null, "raman_active": true, "kinetic_energy": "O 84%, Ir 15%"}, {"frequency_cm-1": 389, "symmetry": "A1u", "relative_intensity": null, "raman_active": false, "kinetic_energy": "O 99%"}, {"frequency_cm-1": 424, "symmetry": "A1g", "relative_intensity": null, "raman_active": true, "kinetic_energy": "O 100%"}, {"frequency_cm-1": 488, "symmetry": "Eg", "relative_intensity": null, "raman_active": true, "kinetic_energy": "O 99%", "motion": "stretches Ge–O"}, {"frequency_cm-1": 500, "symmetry": "Eu (⊥ c)", "relative_intensity": 3, "raman_active": false, "kinetic_energy": "O 98%", "motion": "stretches Ge–O"}, {"frequency_cm-1": 524, "symmetry": "A2g", "relative_intensity": null, "raman_active": false, "kinetic_energy": "O 94%", "motion": "stretches Ge–O"}, {"frequency_cm-1": 529, "symmetry": "Eu (⊥ c)", "relative_intensity": 100, "raman_active": false, "kinetic_energy": "O 90%", "motion": "stretches Ge–O and Ir–O"}, {"frequency_cm-1": 529, "symmetry": "A2u (∥ c)", "relative_intensity": 4, "raman_active": false, "kinetic_energy": "O 88%", "motion": "stretches Ge–O"}, {"frequency_cm-1": 547, "symmetry": "Eg", "relative_intensity": null, "raman_active": true, "kinetic_energy": "O 92%", "motion": "stretches Ge–O and Ir–O"}, {"frequency_cm-1": 606, "symmetry": "Eg", "relative_intensity": null, "raman_active": true, "kinetic_energy": "O 100%", "motion": "stretches Ir–O"}, {"frequency_cm-1": 619, "symmetry": "Eu (⊥ c)", "relative_intensity": 0, "raman_active": false, "kinetic_energy": "O 99%", "motion": "stretches Ir–O"}, {"frequency_cm-1": 624, "symmetry": "A2u (∥ c)", "relative_intensity": 26, "raman_active": false, "kinetic_energy": "O 89%", "motion": "stretches Ir–O"}, {"frequency_cm-1": 641, "symmetry": "A1g", "relative_intensity": null, "raman_active": true, "kinetic_energy": "O 100%", "motion": "stretches Ge–O"}, {"frequency_cm-1": 642, "symmetry": "A1u", "relative_intensity": null, "raman_active": false, "kinetic_energy": "O 99%", "motion": "stretches Ge–O"}, {"frequency_cm-1": 656, "symmetry": "Eg", "relative_intensity": null, "raman_active": true, "kinetic_energy": "O 95%", "motion": "stretches Ir–O"}, {"frequency_cm-1": 675, "symmetry": "Eu (⊥ c)", "relative_intensity": 6, "raman_active": false, "kinetic_energy": "O 95%", "motion": "stretches Ir–O and Ge–O"}, {"frequency_cm-1": 702, "symmetry": "A1u", "relative_intensity": null, "raman_active": false, "kinetic_energy": "O 100%", "motion": "stretches Ir–O"}, {"frequency_cm-1": 708, "symmetry": "A2g", "relative_intensity": null, "raman_active": false, "kinetic_energy": "O 87%", "motion": "stretches Ir–O"}, {"frequency_cm-1": 714, "symmetry": "A1g", "relative_intensity": null, "raman_active": true, "kinetic_energy": "O 100%", "motion": "stretches Ir–O"}]}, "ground_state": {"method": "r²SCAN+U", "program": "dft", "energy_above_hull_meV_per_atom": 89, "magnetic_order": "antiferromagnetic"}, "notes_on_the_results": {"notes": ["The Born charges, as means over directions and each element's atoms, are 2.53 for Ni, 4.33 for Ge, 6.55 for Ir and −2.23 for O. A line's dipole needn't follow from the mean Born charges, since their principal values run from 2.13 to 3.33 for Ni, from 0.56 to 6.21 for Ge and from −3.90 to −0.96 for O.", "The remaining notes are on the crystal's structure and ground state.", "The ground state's band edges weren't searched for again with spin–orbit coupling, so its gap with that may be too wide.", "The crystal has moments on Ir, which has no U, and in our tests on such compounds the gap in r²SCAN+U was typically a third of HSE06's."]}, "run_times": {"this_property": ["r²SCAN+U finite-difference Γ-point phonons with their ground state (36 atoms, 108 k-points, spin-polarised): 46 min on 16 vCPUs (Intel Xeon).", "r²SCAN+U single point with Berry-phase polarisation, 28 runs (36 atoms, 200 k-points, spin-polarised): 53 s to 9.7 min each on 16 vCPUs, summing to 1.7 h.", "HSE06 single point (36 atoms, 24 k-points, spin-polarised): 16 min on 16 vCPUs (Intel Xeon).", "HSE06 DFPT permittivity and Born charges with their ground state (36 atoms, 24 k-points, further k-points of its own for the field's response, spin-polarised): 25 min on 32 vCPUs (Intel Xeon).", "Together these used 57 vCPU-hours."]}}